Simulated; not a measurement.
{"reaction": "Bi(iBu)Cl2 → BiCl2 + iBu", "what": "Loss of iBu from dichloro(isobutyl)bismuth as a radical, in the gas", "ligands": {"iBu": "isobutyl"}, "about": "Each species is calculated as one uncharged molecule in vacuum, in its lowest form found, whatever its form in a real solid, liquid or vapour. Molecules are chosen to fill series, and some have never been made.", "series": ["Loss of iBu from M(iBu)Cl2 as a radical, in the gas", "Loss of X from BiCl2X as a radical, in the gas", "Loss of iBu from Bi(iBu)Z2 as a radical, in the gas"], "method": {"program": "The DFT code, in Gaussian basis sets, with all electrons and scalar relativity (X2C).", "structures": "Shapes, conformers and spins were searched with the learned potential OrbMol-v2. The lowest few of each spin were then relaxed in PBE0-D3(BJ), which also gave the harmonic vibrations. That used x2c-TZVPPall on C and H, and the energies' basis on other atoms.", "energies": "Single points on those structures, each with a search for lower electronic states, in x2c-TZVPPall (quadruple zeta from K on) with added diffuse functions, and with no counterpoise correction. Open shells are unrestricted, and so is a singlet where that lowers it. Each species has the spin that is lowest in ωB97M-V, which is the main method. ωB97M(2) is a double hybrid.", "CCSD(T)": "On restricted Hartree–Fock orbitals, in x2c-TZVPPall, plus MP2's change on going to x2c-QZVPPall with added diffuse functions. Hf to Hg instead have cc-pwCVTZ-PP and cc-pwCVQZ-PP, with core potentials. The valence is correlated, with any shells just under it, and the rest is frozen. It isn't extrapolated to a complete basis.", "thermal_terms": "An ideal gas at 1 bar, of rigid rotors with PBE0-D3(BJ)'s unscaled harmonic vibrations. The entropy of modes under about 100 cm⁻¹ is damped by Grimme's formula. Only one conformer counts, so entropies and free energies of floppy molecules are rough. All the methods share these terms, and the spin–orbit shift.", "charges_and_bond_orders": "Intrinsic charges and spin populations come from the DFT code's own form of intrinsic atomic orbitals, and bond orders are Wiberg–Mayer indices in similar orbitals.", "spin_orbit_coupling": "Its shift is that of self-consistent two-component PBE0, in a triple-zeta basis with spin–orbit core potentials on heavy atoms. A light degenerate radical has its first-order lowering instead, and a free F, Cl or Br atom has its hydride's shift plus that lowering (an atom's from the DFT code's built-in PBE atom)."}, "check_against_measurements": "This reaction counts as unchecked, as the check had too few cases like it. On 36 measured main-group bond enthalpies (nearly all to H, halogens or alkyls, and none of them to Ga or In), ωB97M-V is off by a mean of 10 kJ/mol (3.1%), and passes the marks that were set beforehand.", "check_of_the_search": "Of 139 random reactions that were searched again, with 2.5 times the effort and other random starts, 0 of 263 species and 2 of 32 saddles came out over 4 kJ/mol lower. The largest fall in a barrier was 41 kJ/mol (13%). The reaction enthalpies moved by a mean of 0.1 kJ/mol (0.04%). That leaves out 1 whose repeat hadn't ended.", "products_less_reactants": {"enthalpy_at_298_K_kJ_per_mol": {"ωB97M-V": 203.1, "PBE0-D3(BJ)": 200.4, "r²SCAN-D4": 185.0, "ωB97M(2)": 213.0, "CCSD(T)": 211.7}, "agreement": "The 5 values agree on its sign. They span 28 kJ/mol, or 14% of ωB97M-V's.", "its_parts_kJ_per_mol": {"ωB97M-V electronic energy": 227.2, "spin–orbit shift": -12.4, "PBE0-D3(BJ) zero-point energy": -12.9, "heating to 298 K": 1.2}, "PBE0-D3(BJ)_entropy_at_298_K_J_per_mol_K": 186, "ωB97M-V_Gibbs_energy_at_1_bar_kJ_per_mol": {"298 K": 148, "500 K": 107, "700 K": 67}, "D3(BJ)_dispersion's_part_of_PBE0's_value_kJ_per_mol": 16.5}, "the_broken_bond_in_PBE0-D3(BJ)": {"ligand": "iBu", "distances_Å": {"Bi–C": 2.245}, "bond_order": 0.92, "relaxed_force_constant_N_per_m": 176, "ligand's_intrinsic_charge_e": -0.17, "ligand's_Bader_charge_e": -0.22, "electronic_energy_to_part_the_unrelaxed_fragments_kJ_per_mol": 249, "their_relaxation_afterwards_kJ_per_mol": {"the rest": 0, "the ligand": -25}}, "ceilings_on_the_rate": {"method": "A rough ceiling, as no path was searched: the equilibrium constant, times the rate at which the two products would rejoin if every collision of hard spheres 5 Å across did so, and at most kT/h. A barrier to rejoining, a change of spin or the need to line up makes the real rate lower, perhaps by powers of ten. It's the forward rate alone, in the high-pressure limit, so a small molecule at a reactor's pressure can be far slower, and a surface far faster. The rates aren't checked against measurements, and an error of 10 kJ/mol changes one 8-fold at 300 °C. The methods share their entropies, whose error can be tenfold too, and isn't in the spread.", "200 °C": {"log10_of_the_rate_per_s": {"ωB97M-V": -2.7, "PBE0-D3(BJ)": -2.4, "r²SCAN-D4": -0.7, "ωB97M(2)": -3.8, "CCSD(T)": -3.6}, "spread_across_methods_in_powers_of_ten": 3.1, "in_ωB97M-V": {"set_by": "the products' parting", "ΔH_kJ_per_mol": 202, "log10_of_the_prefactor_of_exp(−ΔH/RT)_per_s": 19.6}}, "300 °C": {"log10_of_the_rate_per_s": {"ωB97M-V": 1.3, "PBE0-D3(BJ)": 1.5, "r²SCAN-D4": 2.9, "ωB97M(2)": 0.4, "CCSD(T)": 0.5}, "spread_across_methods_in_powers_of_ten": 2.6, "in_ωB97M-V": {"set_by": "the products' parting", "ΔH_kJ_per_mol": 201, "log10_of_the_prefactor_of_exp(−ΔH/RT)_per_s": 19.6}}, "400 °C": {"log10_of_the_rate_per_s": {"ωB97M-V": 4.1, "PBE0-D3(BJ)": 4.3, "r²SCAN-D4": 5.5, "ωB97M(2)": 3.3, "CCSD(T)": 3.4}, "spread_across_methods_in_powers_of_ten": 2.2, "in_ωB97M-V": {"set_by": "the products' parting", "ΔH_kJ_per_mol": 200, "log10_of_the_prefactor_of_exp(−ΔH/RT)_per_s": 19.6}}}, "species": [{"species": "Bi(iBu)Cl2", "name": "dichloro(isobutyl)bismuth", "formula": "C4H9BiCl2", "spin": "singlet", "starts_relaxed": {"by the learned potential": 32, "by DFT, until clearly higher": 3}, "in_PBE0-D3(BJ)": {"bonds_to_the_centre": [{"ligand": "iBu", "count": 1, "distances_Å": {"Bi–C": 2.245}, "bond_order": 0.92, "relaxed_force_constant_N_per_m": 176, "ligand's_intrinsic_charge_e": -0.17}, {"ligand": "Cl", "count": 2, "distances_Å": {"Bi–Cl": 2.446}, "bond_order": 0.81, "relaxed_force_constant_N_per_m": 187, "ligand's_intrinsic_charge_e": -0.42}], "angles_degrees": {"C–Bi–Cl": [92, 93], "Cl–Bi–Cl": [99]}, "centre's_charge_e": {"intrinsic": 1.0, "Bader": 1.33}, "dipole_moment_D": 4.25, "highest_filled_level_eV": -7.38, "orbital_gap_eV": 5.57, "zero_point_energy_kJ_per_mol": 323.8, "entropy_at_298_K_J_per_mol_K": 446, "strongest_harmonic_infrared_bands_[cm⁻¹,km/mol]": [[318, 65], [334, 32], [3037, 28], [3087, 44], [3123, 49]], "atoms_Å": "Bi 0.000 0.000 0.000; C -1.808 1.789 3.790; C -1.210 0.762 2.836; C -2.105 -0.466 2.740; C -0.969 1.389 1.473; H -2.784 2.128 3.432; H -1.945 1.365 4.787; H -1.162 2.665 3.881; H -0.241 0.450 3.240; H -3.068 -0.213 2.286; H -1.652 -1.264 2.141; H -2.303 -0.889 3.727; H -1.904 1.712 1.005; H -0.297 2.247 1.519; Cl 1.993 -0.279 1.391; Cl 0.761 1.851 -1.404"}}, {"species": "BiCl2", "name": "bismuth dichloride", "formula": "BiCl2", "spin": "doublet", "⟨S²⟩_in_ωB97M-V": 0.753, "starts_relaxed": {"by the learned potential": 8, "by DFT, until clearly higher": 3}, "in_PBE0-D3(BJ)": {"bonds_to_the_centre": [{"ligand": "Cl", "count": 2, "distances_Å": {"Bi–Cl": 2.427}, "bond_order": 0.91, "relaxed_force_constant_N_per_m": 201, "ligand's_intrinsic_charge_e": -0.38}], "angles_degrees": {"Cl–Bi–Cl": [99]}, "centre's_charge_e": {"intrinsic": 0.76, "Bader": 1.06}, "centre's_intrinsic_spin_population": 0.92, "dipole_moment_D": 3.56, "highest_filled_level_eV": -6.25, "orbital_gap_eV": 2.89, "zero_point_energy_kJ_per_mol": 4.7, "entropy_at_298_K_J_per_mol_K": 319, "strongest_harmonic_infrared_bands_[cm⁻¹,km/mol]": [[106, 2], [327, 71], [347, 27]], "atoms_Å": "Bi 0.000 0.000 0.000; Cl 1.203 -1.969 0.754; Cl -2.207 -0.580 0.827"}}, {"species": "iBu", "name": "isobutyl radical", "formula": "C4H9", "smiles": "[CH2]C(C)C", "spin": "doublet", "⟨S²⟩_in_ωB97M-V": 0.753}], "run_times": ["search over shapes, conformers and spins, with the learned potential OrbMol-v2, 3 runs (3 to 16 atoms): 9 to 76 s each on 4 vCPUs (AMD EPYC).", "PBE0-D3(BJ) relaxations and vibrations, in the DFT code (16 atoms): 325 s on 8 vCPUs (AMD EPYC).", "single points in four functionals, with PBE0's charges and bond orders, in the DFT code (16 atoms): 145 s on 8 vCPUs (AMD EPYC).", "PBE0-D3(BJ) relaxations and vibrations, in the DFT code, 2 runs (3 to 13 atoms): 43 to 240 s each on 4 vCPUs (AMD EPYC).", "single points in four functionals, with PBE0's charges and bond orders, in the DFT code, 2 runs (3 to 13 atoms): 35 to 51 s each on 4 vCPUs (AMD EPYC).", "PBE0 single points without and with spin–orbit coupling, in the DFT code (16 atoms): 15 s on 8 vCPUs (AMD EPYC).", "CCSD(T) in a triple-zeta basis, and MP2 in a quadruple-zeta one, in the DFT code (16 atoms): 275 s on 16 vCPUs (AMD EPYC).", "PBE0 single points without and with spin–orbit coupling, in the DFT code, 2 runs (3 to 13 atoms): 20 to 27 s each on 4 vCPUs (AMD EPYC).", "CCSD(T) in a triple-zeta basis, and MP2 in a quadruple-zeta one, in the DFT code, 2 runs (3 to 13 atoms): 29 to 80 s each on 8 vCPUs (AMD EPYC).", "PBE0-D3(BJ) single points of the two unrelaxed fragments, in the DFT code (3 atoms): 11 s on 4 vCPUs (AMD EPYC)."]}